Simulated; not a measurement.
{"formula": "ZrO2", "space_group": "Pca2_1", "property": "point defect", "of": {"defect": "W on Zr's site"}, "method": {"name": "r²SCAN supercell at one k-point, searched from several starting structures in PBEsol, relaxed in VASP, given its energies by single points in our DFT code, corrected for its size, and set against HSE06's band edges, with VASP's changes of energy in a larger supercell of 192 atoms", "program": "VASP 6.6.1 for the supercells' structures, with our DFT code for their energies, our DFT code for the band edges and the permittivity, and pydefect 0.10.1 for the correction", "known_error": "Twenty-nine levels of Ti to Cu, nearly all in tetrahedral semiconductors, were 0.2 eV from measured ones on average, but both in gaps of over 3.5 eV were 0.8 too high; formation energies were 0.5 eV off for Schottky and Frenkel pairs, nearly all in halides, and a like calculation of neutral oxygen vacancies was 0.8 eV off; those tests had no larger supercell and no 4d or 5d guest. All those tests but the oxygen vacancies' had VASP's energies for the supercells, and not our DFT code's. The cells weren't relaxed again in our DFT code, which would usually change the energies only slightly. A capture's relaxation and emission peak are more sensitive to that."}, "notes": ["Charges from +2 to −4 were calculated, in a supercell of 96 atoms whose images lie 10.6 Å apart. There, at one mean-value k-point, away from Γ, VASP relaxed 66 defect structures with PBEsol, and then, with r²SCAN, the best at each charge that the defect held. A relaxation stops, often at its first step in the second functional, once it is predicted to gain under 4 meV more in the first or 8 meV in the second, and that gain is counted. One that runs out of steps may have up to 50 meV left. The size correction (after Kumagai and Oba) uses a static permittivity of 22 to 28 by axis.", "Spin–orbit coupling is left out, though it is strong in the 5d shell of W, so any level or spin that involves that shell is less sure.", "The remaining notes are on the crystal's structure and ground state.", "The gap in r²SCAN is typically 20 to 30% too narrow, by our tests."], "caution": "Some of these results are doubtful; see the notes after them.", "values": {"host_band_gap_eV": 5.5, "stable_charges": [2, 1, 0, -1, -3, -4], "further_charges_may_be_stable": true, "transition_levels": [{"charges": "+2/+1", "above_valence_band_eV": 3.24, "below_conduction_band_eV": 2.25}, {"charges": "+1/0", "above_valence_band_eV": 3.53, "below_conduction_band_eV": 1.97}, {"charges": "0/-1", "above_valence_band_eV": 4.71, "below_conduction_band_eV": 0.79}, {"charges": "-1/-3", "above_valence_band_eV": 4.79, "below_conduction_band_eV": 0.71}, {"charges": "-3/-4", "above_valence_band_eV": 5.21, "below_conduction_band_eV": 0.28}], "formation_energy_with_fermi_level_at_valence_band_top_eV": {"+2": -5.52, "+1": null, "0": null, "-1": 5.95, "-2": 10.74, "-3": 15.52, "-4": 20.74}, "formation_energy_with_fermi_level_in_mid_gap_eV": -0.03, "growth_for_these_energies": {"favours_the_defect": "most", "chemical_potentials_from_elements_at_0_K_eV": {"W": 0.0, "Zr": -4.87}, "in_equilibrium_with": ["solid WO₂ from the Materials Project"]}, "unpaired_electrons": {"+2": 0, "+1": 1, "0": 2, "-1": 3, "-3": 1, "-4": 0}, "capture_of_a_carrier": {"charge_before": 1, "captures": "hole", "zero_phonon_line_eV": 3.24, "relaxation_energy_eV": 0.84, "mean_phonon_energy_meV": 76, "huang_rhys_factor": 11.1, "classical_barrier_to_nonradiative_capture_eV": 1.72, "emission_peak_if_radiative_eV": 2.4, "emission_width_at_300_K_eV": 0.63}}, "structure": {"cell": {"a": 5.287, "b": 5.073, "c": 5.098}, "sites": [["Zr", "4a", 0.0306, 0.2336, 0], ["O", "4a", 0.1342, 0.4323, 0.3582], ["O", "4a", 0.2294, 0.9637, 0.7512]], "relaxed_in": "r²SCAN", "starting_structure": "a calculated one from the Materials Project"}, "ground_state": {"method": "r²SCAN", "program": "our DFT code", "energy_above_hull_meV_per_atom": 17, "magnetic_order": "none"}, "notes_on_the_results": {"notes": ["Aligned by the mean electrostatic potential, HSE06's valence-band top lies 0.73 eV below r²SCAN's, and its conduction-band bottom 0.38 eV above r²SCAN's, whose gap is 4.39 eV with the supercell's settings. Unless it is said below, a deep level stays put while those edges move, so its depth changes by that edge's shift.", "The formation energies and levels are from single points in our DFT code with r²SCAN, at the same k-point, on the structures that VASP relaxed: the perfect cell's and the defect's at charges of +2, +1, 0, −1, −2, −3 and −4. The elements' energies are our DFT code's too, as the chemical potentials are. The structures, the spins, the orbitals that decide which states count, the changes in the larger supercell and the relaxation that follows a capture are VASP's. So are r²SCAN's own gap and band edges above, and the energy by which the perfect crystal traps a carrier, which therefore compares only roughly with the energies here.", "With r²SCAN, VASP also relaxed the states that are stable or nearly so in a larger supercell, of 192 atoms whose images lie 14.4 Å apart, and corrected them likewise. That changed their energies by +0.02 eV at +2, −0.01 eV at +1, 0.00 eV at 0, 0.00 eV at −1, +0.03 eV at −2, +0.07 eV at −3 and +0.09 eV at −4. The results include those changes, while the structures, the relaxation that follows a capture and any other state's energy are the first cell's. Counting from the valence-band top, the first cell alone gave (+2/+1) at 3.28 eV; (+1/0) at 3.52 eV; (0/−1) at 4.70 eV; (−1/−3) at 4.75 eV; (−3/−4) at 5.19 eV.", "The level (−1/−3) takes more than one electron at once, but there the charge −2 lies 0.00 eV higher, so near that a negative U isn't shown.", "At a charge of +2, it has 7 O at 1.83 to 2.19 Å, where Zr had 7 O at 2.04 to 2.27 Å. At a charge of +1, with one unpaired electron and 87% of the atoms' spin on one W, it has 7 O at 1.93 to 2.20 Å, where Zr had 7 O at 2.04 to 2.27 Å. At a charge of 0, with two unpaired electrons and 88% of the atoms' spin on one W, it has 7 O at 2.04 to 2.24 Å, where Zr had 7 O at 2.04 to 2.27 Å. At a charge of −1, with three unpaired electrons and 85% of the atoms' spin on one W, it has 6 O at 2.07 to 2.20 Å, where Zr had 7 O at 2.04 to 2.27 Å (of which 1 O is now 2.81 Å away), and lies 0.3 Å off the site. At a charge of −3, with one unpaired electron and 86% of the atoms' spin on one W, it has 5 O at 2.03 to 2.27 Å, where Zr had 7 O at 2.04 to 2.27 Å (of which 2 O are now 2.92 to 3.19 Å away), and lies 0.7 Å off the site, and one O atom has moved 0.8 Å off its site.", "At a charge of +1 the defect can capture a hole from the valence-band top, which frees 3.24 eV. The atoms then move, by 1.5 amu^½ Å in mass-weighted distance, and give 0.84 eV to phonons, so the emission peaks at 2.40 eV. Of that relaxation, 0.31 eV is the correction for the cell's size, mostly for the ions' polarisation beyond it. The motion and its forces are only those within the cell. By the forces that set off that motion, the phonons' mean energy is 76 meV, and so the Huang–Rhys factor is 11. That makes the band 0.60 eV wide at half its height in the cold, and 0.63 eV at 300 K. The two states' parabolas cross 1.7 eV up, which is the classical barrier to capture without light. Any error in HSE06's gap passes into these energies. Stiff modes rule the phonons' mean energy, so the Huang–Rhys factor is a lower bound. This isn't the light of a transition within W's own d or f shells, which wasn't calculated. The hole is taken from its band's edge, though by this method it first traps itself in this crystal, by 0.52 eV, which would lower the zero-phonon line by as much. In our tests in GaN, this method's emission peaks were 0.15 to 0.9 eV too low.", "Where W has a partly filled d or f shell, its levels are less sure, since r²SCAN misplaces such a shell. That near the conduction-band bottom, and at so high a charge, (−3/−4) may not lie in the gap at all, given the error of the correction for the cell's size.", "O₂ is taken as no richer than at 1000 K and 1 bar, and all else is at 0 K. With the Fermi level less than 2.76 eV above the valence-band top, or less than 0.32 eV below the conduction-band bottom, its energy is below zero, so it would form until it had pushed the Fermi level back.", "The level (−3/−4) lies inside r²SCAN's own conduction band, and would leave the gap if it moved with that edge to HSE06's. By this method, the last electron at a charge of −4 is bound hardly more deeply, if at all, than one that traps itself in the perfect crystal, which gains perhaps 0.28 eV with its self-interaction avoided. So it may belong or pass to the host, and that charge may not be stable. Its structure at a charge of −4 isn't described here, and may differ by bonds that are broken or made. Each charge's spin was chosen at a k-point that splits degenerate levels, and in PBEsol unless another came close there, so a higher one may be the true one. Only the nearest neighbours are listed, so longer bonds may be left out. HSE06 often makes so wide a gap too narrow, by a few tenths of an eV or, in the widest, by over 2 eV, so levels may lie further from one edge or both than is given, and one just inside the true gap may be missed. The edges' error also passes into the formation energies of charged states, and of those with a shallow or localised carrier.", "The functionals r²SCAN, HSE06 and DD-RSH-CAM agree that this defect can turn positive (a donor level) or negative (an acceptor level), and that it is stable at a charge of +2, +1, 0, −1, −3 and −4. A level counts here however deep it is, and needn't dope the crystal. Further charges may be stable in each. Of the levels that can be compared, (0/−1) differs most: r²SCAN, HSE06 and DD-RSH-CAM put it 86%, 83% and 77% of the way up their gaps, and differ by 9% of the gap. These results aren't independent: each hybrid starts from r²SCAN's structures and spins and tries no other charge, and r²SCAN takes HSE06's band edges. The programs differ too, since r²SCAN's energies are our DFT code's and a hybrid's are VASP's, which can account for part of any disagreement. In r²SCAN, the two programs put this defect's levels up to 0.12 eV apart, or 2.1% of the gap.", "This study doesn't settle the formation energy at a charge of +1 or the formation energy at a charge of 0, so no value is given for them.", "The remaining notes are on the crystal's structure and ground state.", "The crystal lies 17 meV per atom above another structure of this formula, a measured one (COD 2300296) in space group P2_1/c."]}, "run_times": {"this_property": ["Our DFT code, r²SCAN single point, 9 runs: from 4 s (12 atoms, 72 k-points) to 2.4 min (96 atoms, 1 k-point, spin-polarised, charged cell) on 4 vCPUs, summing to 13 min.", "Our DFT code, HSE06 single point with band energies (12 atoms, 36 k-points, bands at 8 k-points): 55 s on 16 vCPUs (Intel Xeon).", "Our DFT code, r²SCAN single point with band energies (12 atoms, 128 k-points, bands at 4 k-points): 6 s on 4 vCPUs (AMD EPYC).", "Our DFT code, r²SCAN DFPT Γ-point phonons, permittivity and Born charges with their ground state (12 atoms, 72 k-points, further k-points of its own for the field's response): 13 s on 16 vCPUs (AMD EPYC).", "pydefect, finite-size charge corrections, 64 runs: 2 to 4 s each on 4 vCPUs (AMD EPYC), summing to 3.1 min.", "Its runs, timed or not, include those on the perfect crystal, and any on an element, but not those behind its hull of competing phases."]}}